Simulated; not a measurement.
{"series": "MoS₂ in rhombohedral (ABC) stacking", "what_changes": "the number of layers", "about": "These values are gathered from the members' own records, and the series may have further members that aren't given here. A pair of members is compared in the methods that have both. The methods disagree on it if two put it in opposite orders, each by more than any stated margin, and it's otherwise too close to tell if one is within that margin. Signs are counted likewise. A percentage is null where the mean size is within the margin. Agreement between methods doesn't show that they're right.", "quantities": [{"quantity": "the potential's step, in mV", "methods_and_checks": ["Plane-wave PAW DFT in VASP, for free-standing layers with static nuclei, each in its method's own structure. Any values in HSE06 or the RPA are instead single points on the r²SCAN+rVV10 structures. Each layer's type of structure is assumed, and it may never have been made in that form. A stacking's letters are its planes' sites from the bottom, with capitals for the anions and a space between layers. A step is the electrostatic potential in the vacuum above less that below. r²SCAN+rVV10's steps are 10% off measured ones in bilayers and 20% in thicker stacks, for BN and dichalcogenides. It puts MoS₂'s above those of WS₂, MoSe₂ and WSe₂, where the one study of all four puts it lowest. Binding energies and gaps weren't checked against measurements. "], "members": [{"member": "3 layers, as AbA BcB CaC", "r²SCAN+rVV10": -110.2, "LDA": -168.0, "HSE06-D3(BJ)": -101.0}, {"member": "4 layers, as AbA BcB CaC AbA", "r²SCAN+rVV10": -166.9, "LDA": -250.9, "HSE06-D3(BJ)": -152.8}, {"member": "5 layers, as AbA BcB CaC AbA BcB", "r²SCAN+rVV10": -223.6, "LDA": -333.2, "HSE06-D3(BJ)": -204.6}, {"member": "6 layers, as AbA BcB CaC AbA BcB CaC", "r²SCAN+rVV10": -279.2, "LDA": -418.4, "HSE06-D3(BJ)": -255.7}, {"member": "7 layers, as AbA BcB CaC AbA BcB CaC AbA", "r²SCAN+rVV10": -336.8, "LDA": -500.2, "HSE06-D3(BJ)": -308.7}, {"member": "8 layers, as AbA BcB CaC AbA BcB CaC AbA BcB", "r²SCAN+rVV10": -398.3, "LDA": -582.8, "HSE06-D3(BJ)": -365.3}], "agreement": {"margin": 2.0, "all methods": {"on_each_member's_sign": {"disagree": 0}, "on_each_pair's_order": {"agree": 15, "disagree": 0}}, "LDA against r²SCAN+rVV10": {"on_each_member's_sign": {"disagree": 0}, "on_each_pair's_order": {"agree": 15, "disagree": 0}, "mean_difference": -123.0, "mean_absolute_difference_as_percent_of_the_mean_size": 48.7, "mean_absolute_difference_in_changes_between_members_as_percent_of_their_mean_size": 44.9}, "HSE06-D3(BJ) against r²SCAN+rVV10": {"on_each_member's_sign": {"disagree": 0}, "on_each_pair's_order": {"agree": 15, "disagree": 0}, "mean_difference": 21.2, "mean_absolute_difference_as_percent_of_the_mean_size": 8.4, "mean_absolute_difference_in_changes_between_members_as_percent_of_their_mean_size": 8.3}}}, {"quantity": "the binding energy per interface, in meV/Å²"}, {"quantity": "the gap, in eV", "methods_and_checks": ["Plane-wave PAW DFT in VASP, for free-standing layers with static nuclei, each in its method's own structure. Any values in HSE06 or the RPA are instead single points on the r²SCAN+rVV10 structures. Each layer's type of structure is assumed, and it may never have been made in that form. A stacking's letters are its planes' sites from the bottom, with capitals for the anions and a space between layers. A step is the electrostatic potential in the vacuum above less that below. r²SCAN+rVV10's steps are 10% off measured ones in bilayers and 20% in thicker stacks, for BN and dichalcogenides. It puts MoS₂'s above those of WS₂, MoSe₂ and WSe₂, where the one study of all four puts it lowest. Binding energies and gaps weren't checked against measurements. "], "members": [{"member": "3 layers, as AbA BcB CaC", "r²SCAN+rVV10": 1.145, "LDA": 0.936, "HSE06": 1.557}, {"member": "4 layers, as AbA BcB CaC AbA", "r²SCAN+rVV10": 1.061, "LDA": 0.82, "HSE06": 1.478}, {"member": "5 layers, as AbA BcB CaC AbA BcB", "r²SCAN+rVV10": 0.998, "LDA": 0.732, "HSE06": 1.418}, {"member": "6 layers, as AbA BcB CaC AbA BcB CaC", "r²SCAN+rVV10": 0.943, "LDA": 0.644, "HSE06": 1.366}, {"member": "7 layers, as AbA BcB CaC AbA BcB CaC AbA", "r²SCAN+rVV10": 0.884, "LDA": 0.564, "HSE06": 1.312}, {"member": "8 layers, as AbA BcB CaC AbA BcB CaC AbA BcB", "r²SCAN+rVV10": 0.819, "LDA": 0.481, "HSE06": 1.253}], "agreement": {"margin": 0.01, "all methods": {"on_each_member's_sign": {"disagree": 0}, "on_each_pair's_order": {"agree": 15, "disagree": 0}}, "LDA against r²SCAN+rVV10": {"on_each_member's_sign": {"disagree": 0}, "on_each_pair's_order": {"agree": 15, "disagree": 0}, "mean_difference": -0.279, "mean_absolute_difference_as_percent_of_the_mean_size": 28.6, "mean_absolute_difference_in_changes_between_members_as_percent_of_their_mean_size": 41.3}, "HSE06 against r²SCAN+rVV10": {"on_each_member's_sign": {"disagree": 0}, "on_each_pair's_order": {"agree": 15, "disagree": 0}, "mean_difference": 0.422, "mean_absolute_difference_as_percent_of_the_mean_size": 43.3, "mean_absolute_difference_in_changes_between_members_as_percent_of_their_mean_size": 6.6}}}]}